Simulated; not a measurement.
{"formula": "TeO2", "space_group": "Ima2", "property": "surface energy and band edges", "of": {"face": "(0 1 1)", "terminations": ["O, with Te at 0.72 Å beneath it as cut", "TeO2, with Te2O3 at 1.29 Å beneath it as cut"]}, "method": {"name": "r²SCAN on a slab", "program": "dft"}, "notes": ["The cut breaks 2.1 Te–O (2.05 Å) bonds per nm², for the two new faces together.", "The slab's two sides differ, so its energy and stress are their means, and any pair of numbers is in the order of the terminations.", "The slab is bare and stoichiometric. A learned potential (PET-OMat) chose its cut.", "The values leave out spin–orbit coupling.", "The remaining notes are on the crystal's structure and ground state.", "The gap in r²SCAN is typically 20 to 30% too narrow, by our tests.", "With spin–orbit coupling a gap in r²SCAN is usually too narrow, so it needn't be nearer the real one than the gap without."], "caution": "Some of these results are doubtful; see the notes after them.", "structure": {"cell": {"a": 6.885, "b": 13.096, "c": 4.502}, "sites": [["Te", "4b", 0.25, 0.127, 0], ["Te", "4b", 0.25, 0.6437, 0.2071], ["O", "4b", 0.25, 0.5146, 0.517], ["O", "4b", 0.25, 0.7048, 0.5908], ["O", "8c", 0.0556, 0.148, 0.7104]], "relaxed_in": "r²SCAN", "starting_structure": "a calculated one from the Alexandria database", "slab": {"atoms": 60, "thickness_A": 21.3, "surface_cell": {"a": 6.88, "b": 7.73, "gamma": 116.4}}}, "values": {"mean_surface_energy_J_per_m2": null, "ionisation_energy_eV": null, "electron_affinity_eV": null}, "ground_state": {"method": "r²SCAN", "program": "dft", "energy_above_hull_meV_per_atom": 35, "magnetic_order": "none"}, "notes_on_the_results": {"notes": ["As cut, the slab has an electric field inside, from a polar cut or from charge that passes between its sides, and it wasn't relaxed. Another termination of this face needn't have one. Such a field tilts a slab's levels, and makes its energy depend on its thickness. So its figures are unreliable, and none is given as a value.", "The remaining notes are on the crystal's structure and ground state.", "The crystal lies 35 meV per atom above another structure of this formula, a measured one (COD 1520934) in space group P2_12_12_1.", "Another structure of this formula, a measured one (COD 1530871) in space group P4_32_12, lies 34 meV per atom below the crystal."], "on_the_method": {"known_error": "None applies, since it gives no value."}}, "run_times": {"this_property": ["The learned potential PET-OMat, first guess at the structure, which DFT may not use (12 atoms): 11 s on 4 vCPUs (Intel Xeon).", "The learned potential PET-OMat, screening and relaxations of candidate slabs, 4 runs (at most 128 atoms): from 1.8 min (1 face) to 9.5 min (13 faces) on 16 vCPUs (AMD EPYC), summing to 19 min.", "r²SCAN relaxation in a fixed cell, 6 runs (cell with vacuum): from 10 s (24 atoms, 12 k-points, 6 steps) to 34 s (36 atoms, 16 k-points, 11 steps) on 16 vCPUs, summing to 2.1 min.", "r²SCAN single point, 12 runs: from 9 s (12 atoms, 54 k-points) to 47 s (36 atoms, 15 k-points, cell with vacuum) on 4 vCPUs, summing to 5.0 min.", "r²SCAN single point, 14 runs: from 14 s (12 atoms, 1,024 k-points) to 20 min (192 atoms, 20 k-points, cell with vacuum) on 16 vCPUs, summing to 49 min.", "r²SCAN single point with band energies, 3 runs (36 atoms, 15 k-points, cell with vacuum): from 26 s (bands at 26 k-points) to 46 s (bands at 22 k-points) on 16 vCPUs, summing to 1.9 min.", "r²SCAN single point with band energies, 2 runs (12 atoms, bands at 1 k-point): 5 s (32 k-points) and 5 s (45 k-points) on 4 vCPUs (AMD EPYC).", "HSE06 single point with band energies (12 atoms, 32 k-points, bands at 5 k-points): 14 s on 16 vCPUs (AMD EPYC).", "HSE06 single point, 2 runs (24 atoms, cell with vacuum): 17 s (6 k-points) and 47 s (9 k-points) on 16 vCPUs.", "Together these used 20 vCPU-hours.", "These runs were for 7 cuts of its faces together."]}}